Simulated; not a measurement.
{"formula": "Ca2VO4Cl", "space_group": "Pbcm", "property": "point defect", "of": {"defect": "Ca on V's site"}, "method": {"name": "r²SCAN supercell at one k-point, searched from several starting structures in PBEsol, corrected for its size, and set against HSE06's band edges", "program": "VASP 6.6.1, with our DFT code for the band edges and the permittivity, and pydefect 0.10.1 for the correction"}, "notes": ["Charges from +3 to −3 were calculated, in a supercell of 64 atoms whose images lie 9.5 Å apart. There, at one mean-value k-point, away from Γ, VASP relaxed 24 defect structures with PBEsol, and then, with r²SCAN, the best at each charge that the defect held. A relaxation stops, often at its first step in the second functional, once it is predicted to gain under 4 meV more in the first or 8 meV in the second, and that gain is counted. One that runs out of steps may have up to 50 meV left. The size correction (after Kumagai and Oba) uses a static permittivity of 8.7 to 11.1 by axis.", "The remaining notes are on the crystal's structure and ground state.", "In our tests on thirteen oxides of pentavalent V, the gap in r²SCAN was from 13% narrower than the measured one to 30% wider, and more often wider."], "values": {"host_band_gap_eV": 4.93, "stable_charges": [3, 2, 1, 0, -2, -3], "transition_levels": [{"charges": "+3/+2", "above_valence_band_eV": 0.95, "below_conduction_band_eV": 3.98}, {"charges": "+2/+1", "above_valence_band_eV": 1.4, "below_conduction_band_eV": 3.53}, {"charges": "+1/0", "above_valence_band_eV": 1.66, "below_conduction_band_eV": 3.27}, {"charges": "0/-2", "above_valence_band_eV": 2.32, "below_conduction_band_eV": 2.61}, {"charges": "-2/-3", "above_valence_band_eV": 3.05, "below_conduction_band_eV": 1.88}], "formation_energy_with_fermi_level_at_valence_band_top_eV": {"+3": 1.77, "+2": 2.72, "+1": 4.12, "0": 5.78, "-1": 8.27, "-2": 10.42, "-3": 13.47}, "formation_energy_with_fermi_level_in_mid_gap_eV": 5.49, "growth_for_these_energies": {"favours_the_defect": "most", "chemical_potentials_from_elements_at_0_K_eV": {"Ca": -5.34, "V": -8.09}, "in_equilibrium_with": ["O₂ gas at 1000 K and 1 bar", "solid CaO from the Materials Project", "solid Ca₄OCl₆ from the Materials Project"]}, "opposite_growth": {"chemical_potentials_from_elements_at_0_K_eV": {"Ca": -4.33, "V": -2.19}, "in_equilibrium_with": ["solid CaCl₂ from the Materials Project", "solid V₂O₃ from the Materials Project", "solid V₃O₅ from the Materials Project"], "adds_to_formation_energy_eV": 4.89}, "unpaired_electrons": {"+3": 0, "+2": 1, "+1": 0, "0": 1, "-2": 1, "-3": 0}, "capture_of_a_carrier": {"charge_before": -1, "captures": "hole", "zero_phonon_line_eV": 2.49, "relaxation_energy_eV": 1.5, "mean_phonon_energy_meV": null, "huang_rhys_factor": null, "classical_barrier_to_nonradiative_capture_eV": null, "emission_peak_if_radiative_eV": 1.0, "emission_width_at_300_K_eV": 0.67}}, "structure": {"cell": {"a": 6.291, "b": 7.13, "c": 11.036}, "sites": [["Ca", "4c", 0.1207, 0.25, 0], ["Ca", "4d", 0.3603, 0.528, 0.25], ["V", "4c", 0.6258, 0.25, 0], ["O", "8e", 0.2107, 0.5651, 0.0286], ["O", "8e", 0.464, 0.231, 0.624], ["Cl", "4d", 0.0146, 0.808, 0.25]], "relaxed_in": "r²SCAN", "starting_structure": "a measured one from the Crystallography Open Database"}, "ground_state": {"method": "r²SCAN", "program": "our DFT code", "energy_above_hull_meV_per_atom": 0, "magnetic_order": "none"}, "notes_on_the_results": {"notes": ["Aligned by the mean electrostatic potential, HSE06's valence-band top lies 0.56 eV below r²SCAN's, and its conduction-band bottom 0.55 eV above r²SCAN's, whose gap is 3.82 eV with the supercell's settings. Unless it is said below, a deep level stays put while those edges move, so its depth changes by that edge's shift.", "The level (0/−2) takes more than one electron at once (negative U), and there the charge −1 lies 0.18 eV higher.", "At a charge of −3, it has 4 O at 2.14 Å, where V had 4 O at 1.71 Å, and lies 0.3 Å off the site. At a charge of −2, with one unpaired electron and 86% of the atoms' spin on two O, it has 4 O at 2.08 to 2.16 Å, where V had 4 O at 1.71 Å, and lies 0.5 Å off the site. At a charge of 0, with one unpaired electron and 70% of the atoms' spin on one O, it has 4 O at 2.10 to 2.34 Å, where V had 4 O at 1.71 Å, and lies 1.3 Å off the site, and one O atom has moved 1.5 Å off its site, and two O have formed a bond of 1.47 Å. At a charge of +1, it has 6 O at 2.17 to 2.58 Å, where V had 4 O at 1.71 Å, and lies 1.0 Å off the site, and one O atom has moved 1.2 Å away from the defect's site, and two O have formed a bond of 1.46 Å. At a charge of +2, with one unpaired electron and 87% of the atoms' spin on two O, it has 6 O at 2.17 to 2.50 Å, where V had 4 O at 1.71 Å, and lies 1.2 Å off the site, and one O atom has moved 1.3 Å away from the defect's site, and two O have formed a bond of 1.38 Å.", "At a charge of −1 the defect can capture a hole from the valence-band top, which frees 2.49 eV. The atoms then rearrange, by 13.4 amu^½ Å in mass-weighted distance, and give 1.50 eV to phonons, so the emission peaks at 1.00 eV. Of that relaxation, 0.35 eV is the correction for the cell's size, mostly for the ions' polarisation beyond it. The motion and its forces are only those within the cell. An atom moves by 1.5 Å or more, so that distance is too long if a like site lies nearer. By the forces that set off that motion, the phonons' mean energy is 17 meV, and so the Huang–Rhys factor is 87. That makes the band 0.38 eV wide at half its height in the cold, and 0.67 eV at 300 K. The two states' parabolas cross 0.17 eV up, which is the classical barrier to capture without light. Any error in HSE06's gap passes into these energies. This capture is at the level (0/−1), 2.49 eV above the valence-band top and 2.44 eV below the conduction-band bottom. That isn't among the levels above, since the state at a charge of −1 misses being stable by 0.18 eV where it comes nearest. In that state, with two unpaired electrons and 86% of the atoms' spin on four O, it has 4 O at 2.08 to 2.12 Å, where V had 4 O at 1.71 Å. One pair of parabolas doesn't describe so long a move, so the phonons' energy, the Huang–Rhys factor and the barrier can't be trusted. The hole is taken from its band's edge, though by this method it first traps itself in this crystal, by 0.81 eV, which would lower the zero-phonon line by as much. In our tests in GaN, this method's emission peaks were 0.15 to 0.9 eV too low.", "Cl₂ and O₂ are taken as no richer than at 1000 K and 1 bar, and all else is at 0 K. With the Fermi level less than 0.44 eV below the conduction-band bottom its energy is below zero, so it would form until it had pushed the Fermi level back. The supercell's shape and volume were held, and the strain around this Ca reaches its images, so the formation energies may be too high or too low.", "The size correction reaches 1.7 eV, so the energy at a charge of +3 and −3 is less sure. By this method, the last hole at a charge of +3 is bound hardly more deeply, if at all, than one that traps itself in the perfect crystal, which gains 0.81 eV with its self-interaction avoided. So it may belong or pass to the host, and that charge may not be stable. Its structure at a charge of +3 isn't described here, and may differ by bonds that are broken or made. Each charge's spin was chosen at a k-point that splits degenerate levels, and in PBEsol unless another came close there, so a higher one may be the true one. This Ca has no valence electron left to give once the defect's charge is −3, so at +1 the further holes are on the host's atoms. Only the nearest neighbours are listed, so longer bonds may be left out. In such a compound of V, HSE06's gap may be too wide as well as too narrow, and the levels' depths err with it. The edges' error also passes into the formation energies of charged states, and of those with a shallow or localised carrier."], "on_the_method": {"known_error": "This sort of defect wasn't checked systematically, but donors' levels deeper than 0.1 eV were 0.4 eV from measured ones on average, and anion vacancies' 0.6 eV; formation energies were 0.5 eV off for Schottky and Frenkel pairs, nearly all in halides, and a like calculation of neutral oxygen vacancies was 0.8 eV off."}}, "run_times": {"this_property": ["Our DFT code, r²SCAN single point (32 atoms, 24 k-points): 44 s on 4 vCPUs (Intel Xeon).", "Our DFT code, HSE06 single point with band energies (32 atoms, 12 k-points, bands at 1 k-point): 3.4 min on 16 vCPUs (Intel Xeon).", "Our DFT code, r²SCAN single point with band energies (32 atoms, 54 k-points, bands at 4 k-points): 11 s on 16 vCPUs (Intel Xeon).", "Our DFT code, r²SCAN DFPT Γ-point phonons, permittivity and Born charges with their ground state (32 atoms, 24 k-points, further k-points of its own for the field's response): 2.1 min on 16 vCPUs (Intel Xeon).", "pydefect, finite-size charge corrections, 29 runs: 2 to 3 s each on 4 vCPUs, summing to 69 s.", "Its runs, timed or not, include those on the perfect crystal, and any on an element, but not those behind its hull of competing phases."]}}